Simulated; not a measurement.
{"material": "Al₀.₃₁₂₅Ga₀.₆₈₇₅As₀.₁₈₇₅Sb₀.₈₁₂₅/MgS₀.₄₃₇₅Te₀.₅₆₂₅ on GaSb(110)", "family": "junctions between semiconductors of different families", "design": {"substrate": "GaSb", "face": "110", "first": "Al0.3125Ga0.6875As0.1875Sb0.8125", "second": "MgS0.4375Te0.5625"}, "junction": "Al₀.₃₁₂₅Ga₀.₆₈₇₅As₀.₁₈₇₅Sb₀.₈₁₂₅/MgS₀.₄₃₇₅Te₀.₅₆₂₅ on GaSb(110)", "substrate": "GaSb", "face": "110", "method": "VASP. Each layer is strained to the substrate's lattice and relaxed in r²SCAN+rVV10. Its band edges are HSE06's, plus the shift that spin–orbit coupling gives the valence edge in r²SCAN. A superlattice of the two, relaxed in r²SCAN, lines them up. An alloy's conduction edge is the centre of its lowest unfolded valley. Its valence edge comes from the centre of its cell's three top levels, split again by the standard three-band formula, with its parents' calculated splitting under this strain and the cell's own strength of spin–orbit coupling.", "check_against_measurements": {"summary": "Against 14 measured junctions between families, the barrier for holes missed by 0.38 eV on average and by up to 0.75. Ten have germanium or its tin alloy as one side, six of them from one laboratory, and all ten steps came out too large in size. Only two join a III–V to a II–VI, and both came out about 0.2 eV too small. The other two, with silicon and copper chloride, came out 0.6 eV too small, and silicon-rich layers were left out of these rules after that was seen. Ten were measured on (001), where the offset depends on the interface's make-up, and all were calculated on (110). Barriers for electrons missed by 0.34 on average, their changes were no better than predicting none, and the gaps weren't scored.", "properties": {"barrier for holes": {"bar": "missed, with values 0.38 eV off on average against a bar of 0.34, though its error in a change is 0.17 where predicting no change has 0.49", "least_change_taken_as_resolved": "0.65 eV"}}, "failed": {"barrier for electrons": "an error in a change of 0.34 eV, against a bar of 0.17 and 0.33 for predicting no change"}}, "limits": "The atoms are at rest and the interfaces abrupt. Each layer is taken as coherent and uniform, whether or not it could be grown so. This method's gaps are mostly too small, by up to about 0.3 eV in cubic III–V compounds, 0.5 in cubic II–VI ones and 0.9 in ZnO, so it can close a narrow gap that is really open. Real interfaces between families mix and dope each other, which is left out. Against the centre of the top levels in cells of 256 atoms, in r²SCAN without spin–orbit coupling, an alloy's valence edge was mostly within 0.04 eV, but up to 0.12 too low in alloys of very unlike anions, whose highest, partly localised level lay up to 0.18 above it. The small cell also mixes the valleys, so the conduction edge can lie 0.3 eV above the cell's lowest level, and is then uncertain by about 0.1.", "definition": "A barrier is the step in energy that a carrier meets in passing from the first layer into the second, as the mean of the superlattice's two interfaces. For electrons it is the second layer's conduction edge less the first's, and for holes the first layer's valence edge less the second's.", "barriers_eV": {"HSE06": {"electrons": 0.446, "holes": 1.629}, "HSE06 with spin–orbit coupling": {"electrons": 0.446, "holes": 1.622}}, "alignment_as_calculated": "of type I, with both carriers in the first layer, though its smaller barrier is near enough to zero for the method's error to change the type", "first_layer": {"material": "Al0.3125Ga0.6875As0.1875Sb0.8125", "cell": "one special quasirandom structure of 32 atoms", "unstrained_a_by_Vegards_law_A": 6.038, "mean_strain_in_plane_percent": 1.18, "strain_along_growth_axis_percent": -0.55, "mean_tensile_stress_in_plane_GPa": 1.5, "mean_bond_lengths_A": {"Al–As": 2.518, "Al–Sb": 2.669, "Ga–As": 2.512, "Ga–Sb": 2.655}, "band_gap_eV": {"HSE06": 0.907, "HSE06 with spin–orbit coupling": 0.749}, "HSE06_valleys_above_conduction_edge_eV": {"Γ": [0.0], "L": [0.21, 0.2, 0.36, 0.32], "Δ": [0.54, 0.53, 0.57], "X": [0.61, 0.58, 0.58]}, "splitting_of_top_two_valence_bands_from_its_parents_under_this_strain_eV": 0.094, "small_cells_own_highest_level_above_the_valence_edge_eV": 0.01, "structure_before_relaxing": {"cell_A": [[8.639, 0.0, 0.0], [0.0, 12.218, 0.0], [0.0, 0.0, 8.479]], "symbols": ["Al", "Sb", "Ga", "Sb", "Al", "Sb", "Al", "Sb", "Ga", "Sb", "Al", "Sb", "Ga", "Sb", "Ga", "Sb", "Ga", "Sb", "Ga", "Sb", "Al", "As", "Ga", "Sb", "Ga", "Sb", "Ga", "Sb", "Ga", "As", "Ga", "As"], "positions_A": [[0.0, 0.0, 1.06], [0.0, 1.527, 3.18], [2.16, 3.054, 3.18], [2.16, 4.582, 1.06], [0.0, 0.0, 5.3], [0.0, 1.527, 7.419], [2.16, 3.054, 7.419], [2.16, 4.582, 5.3], [0.0, 6.109, 1.06], [0.0, 7.636, 3.18], [2.16, 9.164, 3.18], [2.16, 10.691, 1.06], [0.0, 6.109, 5.3], [0.0, 7.636, 7.419], [2.16, 9.164, 7.419], [2.16, 10.691, 5.3], [4.32, 0.0, 1.06], [4.32, 1.527, 3.18], [6.48, 3.054, 3.18], [6.48, 4.582, 1.06], [4.32, 0.0, 5.3], [4.32, 1.527, 7.419], [6.48, 3.054, 7.419], [6.48, 4.582, 5.3], [4.32, 6.109, 1.06], [4.32, 7.636, 3.18], [6.48, 9.164, 3.18], [6.48, 10.691, 1.06], [4.32, 6.109, 5.3], [4.32, 7.636, 7.419], [6.48, 9.164, 7.419], [6.48, 10.691, 5.3]]}, "structure_after_relaxing": {"cell_A": [[8.639, 0.0, 0.0], [0.0, 12.218, 0.0], [0.0, 0.0, 8.492]], "symbols": ["Al", "Sb", "Ga", "Sb", "Al", "Sb", "Al", "Sb", "Ga", "Sb", "Al", "Sb", "Ga", "Sb", "Ga", "Sb", "Ga", "Sb", "Ga", "Sb", "Al", "As", "Ga", "Sb", "Ga", "Sb", "Ga", "Sb", "Ga", "As", "Ga", "As"], "positions_A": [[-0.005, -0.023, 1.043], [-0.019, 1.527, 3.208], [2.184, 3.064, 3.198], [2.195, 4.596, 1.027], [-0.122, -0.121, 5.33], [-0.022, 1.523, 7.406], [2.279, 2.935, 7.416], [2.199, 4.596, 5.343], [-0.017, 6.097, 1.042], [-0.031, 7.657, 3.202], [2.173, 9.177, 3.189], [2.203, 10.7, 1.017], [-0.002, 6.072, 5.329], [-0.01, 7.664, 7.416], [2.259, 9.076, 7.421], [2.187, 10.707, 5.347], [4.331, 0.074, 0.967], [4.336, 1.513, 3.196], [6.454, 3.084, 3.177], [6.443, 4.594, 1.02], [4.426, -0.015, 5.41], [4.352, 1.5, 7.41], [6.386, 2.975, 7.429], [6.442, 4.59, 5.341], [4.337, 6.207, 0.963], [4.34, 7.661, 3.2], [6.45, 9.249, 3.283], [6.441, 10.691, 1.039], [4.323, 6.185, 5.401], [4.336, 7.667, 7.41], [6.388, 9.148, 7.352], [6.437, 10.682, 5.349]]}}, "second_layer": {"material": "MgS0.4375Te0.5625", "cell": "one special quasirandom structure of 32 atoms", "unstrained_a_by_Vegards_law_A": 6.1, "mean_strain_in_plane_percent": 0.15, "strain_along_growth_axis_percent": -0.29, "mean_tensile_stress_in_plane_GPa": 0.5, "mean_bond_lengths_A": {"Mg–S": 2.493, "Mg–Te": 2.773}, "band_gap_eV": {"HSE06": 2.982, "HSE06 with spin–orbit coupling": 2.817}, "HSE06_valleys_above_conduction_edge_eV": {"Γ": [0.0], "X": [0.43, 0.42, 0.38], "Δ": [0.6, 0.6, 0.55], "L": [1.24, 1.24, 1.23, 1.24]}, "splitting_of_top_two_valence_bands_from_its_parents_under_this_strain_eV": 0.01, "small_cells_own_highest_level_above_the_valence_edge_eV": 0.087, "structure_before_relaxing": {"cell_A": [[8.639, 0.0, 0.0], [0.0, 12.218, 0.0], [0.0, 0.0, 8.619]], "symbols": ["Mg", "S", "Mg", "S", "Mg", "Te", "Mg", "Te", "Mg", "S", "Mg", "S", "Mg", "Te", "Mg", "S", "Mg", "Te", "Mg", "Te", "Mg", "Te", "Mg", "Te", "Mg", "S", "Mg", "S", "Mg", "Te", "Mg", "Te"], "positions_A": [[0.0, 0.0, 1.077], [0.0, 1.527, 3.232], [2.16, 3.054, 3.232], [2.16, 4.582, 1.077], [0.0, 0.0, 5.387], [0.0, 1.527, 7.542], [2.16, 3.054, 7.542], [2.16, 4.582, 5.387], [0.0, 6.109, 1.077], [0.0, 7.636, 3.232], [2.16, 9.164, 3.232], [2.16, 10.691, 1.077], [0.0, 6.109, 5.387], [0.0, 7.636, 7.542], [2.16, 9.164, 7.542], [2.16, 10.691, 5.387], [4.32, 0.0, 1.077], [4.32, 1.527, 3.232], [6.48, 3.054, 3.232], [6.48, 4.582, 1.077], [4.32, 0.0, 5.387], [4.32, 1.527, 7.542], [6.48, 3.054, 7.542], [6.48, 4.582, 5.387], [4.32, 6.109, 1.077], [4.32, 7.636, 3.232], [6.48, 9.164, 3.232], [6.48, 10.691, 1.077], [4.32, 6.109, 5.387], [4.32, 7.636, 7.542], [6.48, 9.164, 7.542], [6.48, 10.691, 5.387]]}, "structure_after_relaxing": {"cell_A": [[8.639, 0.0, 0.0], [0.0, 12.218, 0.0], [0.0, 0.0, 8.602]], "symbols": ["Mg", "S", "Mg", "S", "Mg", "Te", "Mg", "Te", "Mg", "S", "Mg", "S", "Mg", "Te", "Mg", "S", "Mg", "Te", "Mg", "Te", "Mg", "Te", "Mg", "Te", "Mg", "S", "Mg", "S", "Mg", "Te", "Mg", "Te"], "positions_A": [[0.006, -0.208, 1.262], [0.075, 1.404, 3.157], [1.966, 3.015, 3.042], [2.117, 4.641, 1.178], [0.221, -0.032, 5.167], [0.054, 1.398, 7.572], [2.138, 3.24, 7.739], [2.147, 4.628, 5.307], [0.17, 6.165, 1.262], [0.076, 7.759, 3.154], [2.173, 9.175, 3.206], [2.123, 10.643, 1.18], [0.005, 6.365, 5.186], [0.064, 7.728, 7.591], [2.126, 9.532, 7.534], [2.131, 10.614, 5.272], [4.316, -0.369, 1.148], [4.259, 1.465, 3.176], [6.678, 2.8, 3.211], [6.484, 4.643, 1.15], [4.144, -0.199, 5.332], [4.231, 1.387, 7.593], [6.454, 3.023, 7.514], [6.494, 4.643, 5.281], [4.107, 6.134, 1.269], [4.27, 7.764, 3.141], [6.505, 8.969, 3.037], [6.517, 10.645, 1.205], [4.314, 6.356, 5.164], [4.257, 7.755, 7.588], [6.507, 9.341, 7.737], [6.542, 10.626, 5.277]]}}, "superlattice_before_relaxing": {"cell_A": [[8.639, 0.0, 0.0], [0.0, 12.218, 0.0], [0.0, 0.0, 34.189]], "symbols": ["Al", "Sb", "Ga", "Sb", "Al", "Sb", "Al", "Sb", "Ga", "Sb", "Al", "Sb", "Ga", "Sb", "Ga", "Sb", "Ga", "Sb", "Ga", "Sb", "Al", "As", "Ga", "Sb", "Ga", "Sb", "Ga", "Sb", "Ga", "As", "Ga", "As", "Al", "Sb", "Ga", "Sb", "Al", "Sb", "Al", "Sb", "Ga", "Sb", "Al", "Sb", "Ga", "Sb", "Ga", "Sb", "Ga", "Sb", "Ga", "Sb", "Al", "As", "Ga", "Sb", "Ga", "Sb", "Ga", "Sb", "Ga", "As", "Ga", "As", "Mg", "S", "Mg", "S", "Mg", "Te", "Mg", "Te", "Mg", "S", "Mg", "S", "Mg", "Te", "Mg", "S", "Mg", "Te", "Mg", "Te", "Mg", "Te", "Mg", "Te", "Mg", "S", "Mg", "S", "Mg", "Te", "Mg", "Te", "Mg", "S", "Mg", "S", "Mg", "Te", "Mg", "Te", "Mg", "S", "Mg", "S", "Mg", "Te", "Mg", "S", "Mg", "Te", "Mg", "Te", "Mg", "Te", "Mg", "Te", "Mg", "S", "Mg", "S", "Mg", "Te", "Mg", "Te"], "positions_A": [[8.635, 12.195, 1.043], [8.621, 1.527, 3.208], [2.184, 3.064, 3.198], [2.195, 4.596, 1.027], [8.517, 12.097, 5.33], [8.618, 1.523, 7.406], [2.279, 2.935, 7.416], [2.199, 4.596, 5.343], [8.622, 6.097, 1.042], [8.608, 7.657, 3.202], [2.173, 9.177, 3.189], [2.203, 10.7, 1.017], [8.637, 6.072, 5.329], [8.63, 7.664, 7.416], [2.259, 9.076, 7.421], [2.187, 10.707, 5.347], [4.331, 0.074, 0.967], [4.336, 1.513, 3.196], [6.454, 3.084, 3.177], [6.443, 4.594, 1.02], [4.426, 12.203, 5.41], [4.352, 1.5, 7.41], [6.386, 2.975, 7.429], [6.442, 4.59, 5.341], [4.337, 6.207, 0.963], [4.34, 7.661, 3.2], [6.45, 9.249, 3.283], [6.441, 10.691, 1.039], [4.323, 6.185, 5.401], [4.336, 7.667, 7.41], [6.388, 9.148, 7.352], [6.437, 10.682, 5.349], [8.635, 12.195, 9.536], [8.621, 1.527, 11.701], [2.184, 3.064, 11.691], [2.195, 4.596, 9.519], [8.517, 12.097, 13.822], [8.618, 1.523, 15.898], [2.279, 2.935, 15.908], [2.199, 4.596, 13.836], [8.622, 6.097, 9.534], [8.608, 7.657, 11.694], [2.173, 9.177, 11.681], [2.203, 10.7, 9.51], [8.637, 6.072, 13.821], [8.63, 7.664, 15.908], [2.259, 9.076, 15.914], [2.187, 10.707, 13.839], [4.331, 0.074, 9.46], [4.336, 1.513, 11.689], [6.454, 3.084, 11.67], [6.443, 4.594, 9.512], [4.426, 12.203, 13.902], [4.352, 1.5, 15.903], [6.386, 2.975, 15.921], [6.442, 4.59, 13.833], [4.337, 6.207, 9.455], [4.34, 7.661, 11.692], [6.45, 9.249, 11.775], [6.441, 10.691, 9.531], [4.323, 6.185, 13.893], [4.336, 7.667, 15.903], [6.388, 9.148, 15.844], [6.437, 10.682, 13.841], [0.006, 12.01, 18.247], [0.075, 1.404, 20.142], [1.966, 3.015, 20.027], [2.117, 4.641, 18.163], [0.221, 12.186, 22.152], [0.054, 1.398, 24.557], [2.138, 3.24, 24.724], [2.147, 4.628, 22.292], [0.17, 6.165, 18.247], [0.076, 7.759, 20.139], [2.173, 9.175, 20.191], [2.123, 10.643, 18.165], [0.005, 6.365, 22.171], [0.064, 7.728, 24.576], [2.126, 9.532, 24.518], [2.131, 10.614, 22.257], [4.316, 11.849, 18.132], [4.259, 1.465, 20.161], [6.678, 2.8, 20.196], [6.484, 4.643, 18.135], [4.144, 12.019, 22.317], [4.231, 1.387, 24.578], [6.454, 3.023, 24.499], [6.494, 4.643, 22.266], [4.107, 6.134, 18.254], [4.27, 7.764, 20.125], [6.505, 8.969, 20.022], [6.517, 10.645, 18.19], [4.314, 6.356, 22.149], [4.257, 7.755, 24.573], [6.507, 9.341, 24.722], [6.542, 10.626, 22.262], [0.006, 12.01, 26.849], [0.075, 1.404, 28.743], [1.966, 3.015, 28.629], [2.117, 4.641, 26.765], [0.221, 12.186, 30.754], [0.054, 1.398, 33.159], [2.138, 3.24, 33.326], [2.147, 4.628, 30.894], [0.17, 6.165, 26.849], [0.076, 7.759, 28.741], [2.173, 9.175, 28.793], [2.123, 10.643, 26.767], [0.005, 6.365, 30.773], [0.064, 7.728, 33.178], [2.126, 9.532, 33.12], [2.131, 10.614, 30.859], [4.316, 11.849, 26.734], [4.259, 1.465, 28.763], [6.678, 2.8, 28.798], [6.484, 4.643, 26.736], [4.144, 12.019, 30.919], [4.231, 1.387, 33.18], [6.454, 3.023, 33.1], [6.494, 4.643, 30.868], [4.107, 6.134, 26.855], [4.27, 7.764, 28.727], [6.505, 8.969, 28.624], [6.517, 10.645, 26.792], [4.314, 6.356, 30.75], [4.257, 7.755, 33.175], [6.507, 9.341, 33.324], [6.542, 10.626, 30.864]]}, "superlattice_after_relaxing": {"cell_A": [[8.639, 0.0, 0.0], [0.0, 12.218, 0.0], [0.0, 0.0, 34.189]], "symbols": ["Al", "Sb", "Ga", "Sb", "Al", "Sb", "Al", "Sb", "Ga", "Sb", "Al", "Sb", "Ga", "Sb", "Ga", "Sb", "Ga", "Sb", "Ga", "Sb", "Al", "As", "Ga", "Sb", "Ga", "Sb", "Ga", "Sb", "Ga", "As", "Ga", "As", "Al", "Sb", "Ga", "Sb", "Al", "Sb", "Al", "Sb", "Ga", "Sb", "Al", "Sb", "Ga", "Sb", "Ga", "Sb", "Ga", "Sb", "Ga", "Sb", "Al", "As", "Ga", "Sb", "Ga", "Sb", "Ga", "Sb", "Ga", "As", "Ga", "As", "Mg", "S", "Mg", "S", "Mg", "Te", "Mg", "Te", "Mg", "S", "Mg", "S", "Mg", "Te", "Mg", "S", "Mg", "Te", "Mg", "Te", "Mg", "Te", "Mg", "Te", "Mg", "S", "Mg", "S", "Mg", "Te", "Mg", "Te", "Mg", "S", "Mg", "S", "Mg", "Te", "Mg", "Te", "Mg", "S", "Mg", "S", "Mg", "Te", "Mg", "S", "Mg", "Te", "Mg", "Te", "Mg", "Te", "Mg", "Te", "Mg", "S", "Mg", "S", "Mg", "Te", "Mg", "Te"], "positions_A": [[8.648, 12.339, 1.16], [8.615, 1.698, 3.297], [2.169, 3.217, 3.332], [2.154, 4.693, 1.148], [8.515, 12.252, 5.42], [8.618, 1.682, 7.501], [2.275, 3.101, 7.55], [2.204, 4.756, 5.473], [8.632, 6.194, 1.264], [8.604, 7.836, 3.336], [2.156, 9.346, 3.257], [2.149, 10.8, 1.049], [8.634, 6.216, 5.441], [8.629, 7.827, 7.519], [2.254, 9.249, 7.528], [2.189, 10.866, 5.435], [4.306, 0.053, 1.278], [4.335, 1.692, 3.338], [6.462, 3.258, 3.274], [6.48, 4.698, 1.081], [4.422, 12.371, 5.533], [4.343, 1.662, 7.528], [6.38, 3.135, 7.54], [6.43, 4.75, 5.45], [4.321, 6.186, 1.254], [4.339, 7.849, 3.322], [6.463, 9.432, 3.429], [6.487, 10.819, 1.19], [4.32, 6.362, 5.519], [4.331, 7.837, 7.533], [6.388, 9.314, 7.493], [6.431, 10.849, 5.495], [8.636, 12.368, 9.647], [8.617, 1.702, 11.815], [2.184, 3.232, 11.848], [2.19, 4.759, 9.665], [8.528, 12.296, 13.951], [8.642, 1.571, 16.123], [2.26, 3.069, 16.074], [2.196, 4.761, 14.013], [8.622, 6.266, 9.638], [8.605, 7.817, 11.806], [2.172, 9.332, 11.826], [2.196, 10.857, 9.641], [8.638, 6.249, 13.941], [8.633, 7.78, 16.065], [2.233, 9.204, 16.01], [2.186, 10.895, 13.979], [4.324, 0.231, 9.565], [4.337, 1.688, 11.77], [6.452, 3.263, 11.789], [6.443, 4.761, 9.623], [4.41, 12.41, 13.98], [4.312, 1.592, 16.012], [6.39, 2.974, 15.935], [6.44, 4.752, 13.97], [4.332, 6.37, 9.57], [4.343, 7.821, 11.807], [6.451, 9.419, 11.916], [6.444, 10.861, 9.669], [4.318, 6.374, 14.024], [4.323, 7.826, 16.045], [6.405, 9.257, 15.905], [6.435, 10.881, 13.976], [-0.0, 11.865, 18.146], [0.086, 1.231, 20.101], [1.994, 2.82, 19.906], [2.197, 4.458, 18.006], [0.216, 12.023, 22.097], [0.068, 1.248, 24.473], [2.159, 3.079, 24.55], [2.135, 4.48, 22.133], [0.186, 6.0, 18.184], [0.068, 7.619, 20.065], [2.172, 9.026, 20.104], [2.172, 10.508, 18.074], [0.006, 6.233, 22.089], [0.062, 7.575, 24.491], [2.135, 9.355, 24.414], [2.128, 10.457, 22.173], [4.309, 11.869, 17.841], [4.273, 1.279, 20.053], [6.683, 2.614, 20.153], [6.458, 4.511, 18.131], [4.139, 11.853, 22.218], [4.254, 1.236, 24.47], [6.479, 2.871, 24.404], [6.502, 4.496, 22.182], [4.15, 6.12, 18.067], [4.257, 7.62, 20.039], [6.473, 8.827, 19.84], [6.456, 10.509, 17.972], [4.312, 6.187, 22.041], [4.263, 7.585, 24.459], [6.502, 9.185, 24.562], [6.537, 10.466, 22.103], [0.009, 11.836, 26.737], [0.073, 1.232, 28.631], [1.981, 2.824, 28.432], [2.139, 4.472, 26.593], [0.198, 12.007, 30.64], [0.023, 1.367, 32.975], [2.169, 3.123, 33.041], [2.13, 4.497, 30.634], [0.194, 5.989, 26.747], [0.065, 7.61, 28.617], [2.162, 9.006, 28.626], [2.131, 10.493, 26.633], [-0.001, 6.229, 30.657], [0.035, 7.552, 33.103], [2.139, 9.312, 32.877], [2.13, 10.46, 30.68], [4.32, 11.7, 26.628], [4.265, 1.282, 28.698], [6.678, 2.634, 28.687], [6.501, 4.481, 26.636], [4.146, 11.855, 30.883], [4.295, 1.349, 33.096], [6.467, 3.055, 33.042], [6.499, 4.509, 30.716], [4.127, 5.964, 26.74], [4.261, 7.606, 28.6], [6.484, 8.809, 28.454], [6.513, 10.488, 26.636], [4.312, 6.178, 30.614], [4.266, 7.545, 33.062], [6.474, 9.169, 33.153], [6.528, 10.45, 30.701]]}, "run_times": ["r²SCAN+rVV10 relaxation of a strained layer in VASP, 2 runs (32 atoms): 1,413 to 4,332 s each on 16 vCPUs (AMD EPYC, Intel Xeon).", "r²SCAN and HSE06 levels of a strained layer in VASP, 2 runs (32 atoms): 1,120 to 2,054 s each on 16 vCPUs (AMD EPYC).", "r²SCAN levels of a strained layer, without and with spin–orbit coupling, in VASP, 2 runs (32 atoms): 589 to 865 s each on 16 vCPUs (AMD EPYC).", "r²SCAN relaxation of the superlattice in VASP (128 atoms): 3,432 s on 60 vCPUs (Intel Xeon)."]}